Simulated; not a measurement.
{"formula": "Lu2MnO2Se2", "space_group": "P-4m2", "property": "electric field gradients and quadrupole couplings", "method": {"name": "r²SCAN", "program": "dft", "known_error": "In our tests on 74 crystals, none a known magnet or with a U, 83 quadrupole couplings lay typically 10% from the measured ones, but small ones can be far off, and in four salts with nearly degenerate d orbitals Fe's Mössbauer splittings were mostly 1.6 to 3 times too large."}, "notes": ["The gradients are for atoms at rest. Vzz is the tensor's principal value of largest size. A coupling is the size of eQVzz/h, for the isotope's tabulated quadrupole moment Q (Stone, IAEA, INDC(NDS)-0833, 2021). A site's number counts its element's sites in the structure's order.", "Spin–orbit coupling is left out, which can move the gradients at and beside Lu. In our tests it moved some heavy elements' by next to nothing, and Bi's in Bi₂Se₃ by over half.", "The gradients are those of the magnetic state, whose order, uneven filling of the orbitals or slight distortion can give a site a gradient or an asymmetry that the structure's symmetry forbids. Where it makes a site's atoms differ, the largest is given. An NQR line leaves out the hyperfine field of that order, which would split it.", "The remaining notes are on the crystal's structure and ground state.", "r²SCAN can choose the wrong magnetic order, or give one to a crystal that really has none."], "caution": "The crystal's structure or ground state is in some doubt; see the notes after the results.", "values": {"sites": {"Lu": {"Vzz_1e21_V_per_m2": 18.9, "asymmetry": 0.13, "isotope": "175Lu", "quadrupole_coupling_size_MHz": 1594, "highest_NQR_line_MHz": 341}, "Mn": {"Vzz_1e21_V_per_m2": -2.02, "asymmetry": 0.0, "Vzz_axis": "along c", "isotope": "55Mn", "quadrupole_coupling_size_MHz": 16.1, "highest_NQR_line_MHz": 4.83}, "O1": {"Vzz_1e21_V_per_m2": 0.91, "asymmetry": 0.0, "isotope": "17O", "quadrupole_coupling_size_MHz": 0.565, "highest_NQR_line_MHz": 0.169}, "O2": {"Vzz_1e21_V_per_m2": 1.3, "asymmetry": 0.0, "isotope": "17O", "quadrupole_coupling_size_MHz": 0.807, "highest_NQR_line_MHz": 0.242}, "Se": {"Vzz_1e21_V_per_m2": 7.68, "asymmetry": 0.74}}}, "structure": {"cell": {"a": 3.784, "c": 8.905}, "sites": [["Lu", "2g", 0, 0.5, 0.3773], ["Mn", "1a", 0, 0, 0], ["O", "1c", 0.5, 0.5, 0.5], ["O", "1d", 0, 0, 0.5], ["Se", "2g", 0, 0.5, 0.8141]], "relaxed_in": "r²SCAN", "starting_structure": "a guess, made by putting other elements into another crystal's structure, and relaxing or resizing it with learned potentials"}, "ground_state": {"method": "r²SCAN", "program": "dft", "energy_above_hull_meV_per_atom": 41, "magnetic_order": "antiferromagnetic"}, "notes_on_the_results": {"notes": ["By Löwdin's projections, Mn's d orbitals hold 5.40 electrons, and dxy + dx²−y² − (dxz + dyz)/2 − dz² is −0.04, with z along the axis of Vzz. These counts move charge from anions to cations, so they compare only between sites with like neighbours, and to about 0.03 electron. A positive imbalance makes Vzz more positive, but uneven p orbitals, which aren't counted, often outweigh it.", "The remaining notes are on the crystal's structure and ground state.", "Without a U, the gap in r²SCAN of a compound with moments on an open d shell can be several times too narrow."]}, "run_times": {"this_property": ["r²SCAN single point with electric field gradients (14 atoms, 147 k-points, spin-polarised): 59 s on 4 vCPUs (Intel Xeon).", "r²SCAN single point (14 atoms, 147 k-points, spin-polarised): 76 s on 4 vCPUs (Intel Xeon).", "Together these used 9.0 vCPU-minutes."]}}